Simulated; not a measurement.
{"material": "amorphous Zr₀.₉Ga₀.₁O₁.₉₅ on GaP", "family": "amorphous insulators on silicon, germanium and other cubic channels", "design": {"channel": "GaP", "host": "Zr", "guest": "Ga", "share": 0.1, "nitrogen": 0}, "what": "one cell of amorphous Zr₀.₉Ga₀.₁O₁.₉₅", "formula": "Ga4Zr31O68", "method": "Quenched from the melt with the learned potential PET-MAD, which also gave the vibrations, and relaxed with its cell in r²SCAN (our DFT code). The gap with vibrations is from one snapshot, so its difference from the gap at rest is noisy. A gap is at Γ. It passes over one filled level for every 20 anions, and up to as many empty ones that are spread over fewer than ten atoms. The optical permittivity is from r²SCAN in VASP.", "check_against_measurements": {"summary": "This method failed its check, against internal photoemission from one group on 12 channels and photoemission from seven groups on silicon. Between channels, a change in the insulator's conduction edge over the channel's valence edge was 0.68 eV off (root mean square), where 0.5 was allowed and predicting no change gives 0.70. A change of insulator was 0.69 eV off for electrons, against 0.64, and 0.87 for holes, against 0.92. Without silica, both were about twice as far off as predicting no change. Against internal photoemission, the conduction edges of insulators other than silica lay 0.5 eV too low on silicon, on average, and 0.5 eV too high on germanium. Barriers for holes were 0.7 eV too high on average, and Al₂O₃'s and HfO₂'s on silicon 0.9 to 2.3 eV too high. Nine of the alloy channels weren't compared, SiGe among them. The channel's gap, which the barrier for electrons subtracts, is unchecked, as are the density, the permittivity and the bonds.", "properties": {}}, "caveats": ["By our own rule, a cell is partly crystallised if its cations' strongest Bragg peak is over half a perfect crystal's. Glassy ones have 0.15 to 0.4 of it, and some lie between.", "The hybrid's gaps of these glasses can miss those of real films by about 2 eV either way. Silica's is 9.9 eV against a measured 8.9 (Afanas'ev and Stesmans, 2000)."], "quench_ps": 13.8, "partly_crystallised": false, "density_g_cm3": 4.983, "optical_permittivity_zz": 4.202, "gap_ev": {"r2scan": 4.306, "hse06": 5.391, "dielectric_dependent_pbe0": 6.044, "dielectric_dependent_pbe0_with_vibrations": 5.747}, "cations": {"Ga": {"anions_around": 4.5, "median_bond_angstrom": 1.867}, "Zr": {"anions_around": 6.258, "median_bond_angstrom": 2.115}}, "largest_force_left_ev_angstrom": 0.022, "structure_from_learned_potential": {"lattice_angstrom": [[11.244, 0.0, 0.0], [0.0, 11.244, 0.0], [0.0, 0.0, 11.244]], "sites_fractional": [["Ga", 0.0124, 0.2246, 0.6472], ["Zr", 0.15, 0.1782, 0.9145], ["O", 0.9914, 0.9386, 0.1524], ["O", 0.5699, 0.8387, 0.1158], ["O", 0.5478, 0.72, 0.3076], ["O", 0.9149, 0.0797, 0.6555], ["O", 0.6684, 0.8457, 0.8257], ["Zr", 0.8224, 0.192, 0.9957], ["O", 0.3775, 0.0099, 0.6945], ["O", 0.8558, 0.9582, 0.3766], ["Ga", 0.6071, 0.3511, 0.1916], ["O", 0.4429, 0.4261, 0.0175], ["Zr", 0.1142, 0.2315, 0.3942], ["O", 0.0503, 0.3778, 0.2961], ["Zr", 0.9212, 0.4227, 0.8007], ["Zr", 0.486, 0.7616, 0.4803], ["Zr", 0.8945, 0.073, 0.2426], ["O", 0.894, 0.8683, 0.8501], ["O", 0.2718, 0.3352, 0.4126], ["O", 0.6342, 0.6569, 0.965], ["Zr", 0.9845, 0.9998, 0.5074], ["O", 0.1119, 0.1318, 0.5491], ["Zr", 0.2453, 0.8972, 0.7016], ["O", 0.7295, 0.4181, 0.8148], ["O", 0.7935, 0.7294, 0.3038], ["Zr", 0.9929, 0.5381, 0.3636], ["O", 0.2781, 0.5795, 0.8658], ["O", 0.22, 0.8357, 0.268], ["O", 0.0642, 0.5278, 0.7294], ["O", 0.516, 0.001, 0.9543], ["O", 0.6378, 0.5124, 0.142], ["Ga", 0.1531, 0.4728, 0.6026], ["O", 0.5204, 0.5286, 0.7996], ["Zr", 0.1862, 0.7568, 0.4351], ["O", 0.9755, 0.0929, 0.9501], ["Zr", 0.9597, 0.7544, 0.1771], ["Zr", 0.4013, 0.7984, 0.2197], ["O", 0.2707, 0.514, 0.2242], ["O", 0.3136, 0.4946, 0.6038], ["O", 0.6619, 0.3817, 0.5726], ["O", 0.0689, 0.0506, 0.3316], ["Zr", 0.6045, 0.4596, 0.9562], ["Zr", 0.5691, 0.0361, 0.1487], ["O", 0.7054, 0.1658, 0.5161], ["O", 0.3471, 0.6839, 0.3751], ["O", 0.0626, 0.2861, 0.7912], ["Zr", 0.4049, 0.231, 0.3317], ["O", 0.401, 0.7873, 0.8071], ["O", 0.6137, 0.0183, 0.3149], ["O", 0.8137, 0.7493, 0.0728], ["O", 0.3879, 0.9743, 0.1856], ["O", 0.4781, 0.4019, 0.3163], ["Zr", 0.3108, 0.5327, 0.0512], ["O", 0.1859, 0.0166, 0.0286], ["Zr", 0.6927, 0.2295, 0.6904], ["Zr", 0.1963, 0.0038, 0.2018], ["O", 0.9622, 0.5651, 0.188], ["O", 0.8667, 0.3145, 0.6584], ["O", 0.061, 0.7554, 0.0251], ["Zr", 0.788, 0.9646, 0.7294], ["O", 0.3203, 0.1872, 0.8795], ["O", 0.023, 0.7299, 0.3553], ["Zr", 0.5255, 0.8184, 0.9279], ["O", 0.6261, 0.0428, 0.6798], ["O", 0.7219, 0.3093, 0.2944], ["O", 0.774, 0.6392, 0.7188], ["O", 0.1498, 0.574, 0.462], ["O", 0.5226, 0.6233, 0.5914], ["Zr", 0.3397, 0.4951, 0.3824], ["Zr", 0.3799, 0.6167, 0.7216], ["Zr", 0.7947, 0.7161, 0.8819], ["O", 0.0678, 0.3522, 0.5387], ["O", 0.1304, 0.512, 0.0198], ["O", 0.7681, 0.1317, 0.8336], ["O", 0.2496, 0.1599, 0.2763], ["O", 0.853, 0.4916, 0.4483], ["O", 0.1424, 0.0153, 0.7997], ["O", 0.8647, 0.8698, 0.5847], ["O", 0.1511, 0.2804, 0.0591], ["O", 0.9289, 0.2236, 0.1538], ["O", 0.3825, 0.7012, 0.0716], ["Zr", 0.0515, 0.9251, 0.9347], ["Zr", 0.5729, 0.0333, 0.4898], ["Ga", 0.7869, 0.8231, 0.4402], ["Zr", 0.1013, 0.6328, 0.8843], ["O", 0.5429, 0.2574, 0.7751], ["O", 0.6738, 0.3075, 0.0336], ["O", 0.4232, 0.9172, 0.4436], ["O", 0.9234, 0.1897, 0.4079], ["O", 0.1291, 0.8882, 0.547], ["O", 0.5108, 0.2062, 0.1825], ["Zr", 0.6703, 0.6879, 0.1721], ["Zr", 0.7919, 0.3169, 0.4475], ["O", 0.6413, 0.8493, 0.5082], ["O", 0.7524, 0.0661, 0.1143], ["Zr", 0.0252, 0.3876, 0.1131], ["O", 0.922, 0.5858, 0.8967], ["Zr", 0.4583, 0.1087, 0.8154], ["Zr", 0.6518, 0.5247, 0.6732], ["O", 0.1426, 0.792, 0.8139], ["O", 0.9144, 0.3535, 0.9661], ["O", 0.3091, 0.747, 0.5941], ["O", 0.4571, 0.1644, 0.4782]]}, "structure_after_r2scan": {"lattice_angstrom": [[11.303, -0.036, 0.145], [-0.036, 11.251, -0.373], [0.145, -0.373, 11.008]], "sites_fractional": [["Ga", 0.0135, 0.2154, 0.6506], ["Zr", 0.1565, 0.1805, 0.9126], ["O", 0.9966, 0.9476, 0.1365], ["O", 0.5693, 0.8415, 0.1228], ["O", 0.5523, 0.717, 0.3087], ["O", 0.9187, 0.0711, 0.6496], ["O", 0.6712, 0.8505, 0.8322], ["Zr", 0.8327, 0.1973, 0.0024], ["O", 0.396, 0.0008, 0.6926], ["O", 0.867, 0.9269, 0.3482], ["Ga", 0.6063, 0.3522, 0.193], ["O", 0.4337, 0.4224, 0.0072], ["Zr", 0.0987, 0.2349, 0.3881], ["O", 0.0176, 0.3929, 0.3151], ["Zr", 0.9257, 0.4232, 0.8102], ["Zr", 0.4858, 0.757, 0.4839], ["Zr", 0.8908, 0.0727, 0.2419], ["O", 0.8956, 0.8737, 0.8484], ["O", 0.2607, 0.3329, 0.4083], ["O", 0.6373, 0.6609, 0.9668], ["Zr", 0.9936, 0.9833, 0.4981], ["O", 0.1082, 0.1283, 0.5368], ["Zr", 0.2546, 0.8966, 0.7046], ["O", 0.7389, 0.4268, 0.808], ["O", 0.7959, 0.6953, 0.3181], ["Zr", 0.9591, 0.5639, 0.3754], ["O", 0.28, 0.5789, 0.8613], ["O", 0.2203, 0.8347, 0.2675], ["O", 0.0615, 0.5271, 0.7301], ["O", 0.5142, 0.9985, 0.9603], ["O", 0.6324, 0.5061, 0.1319], ["Ga", 0.1463, 0.4757, 0.5932], ["O", 0.528, 0.527, 0.7872], ["Zr", 0.1898, 0.7528, 0.4326], ["O", 0.9836, 0.0982, 0.9468], ["Zr", 0.9573, 0.7698, 0.1877], ["Zr", 0.4077, 0.812, 0.2341], ["O", 0.2499, 0.4992, 0.2185], ["O", 0.3064, 0.5005, 0.5878], ["O", 0.6568, 0.3686, 0.5795], ["O", 0.0652, 0.0457, 0.3284], ["Zr", 0.5958, 0.4324, 0.9393], ["Zr", 0.5783, 0.0349, 0.148], ["O", 0.7014, 0.1629, 0.5147], ["O", 0.3483, 0.6755, 0.367], ["O", 0.0633, 0.285, 0.7969], ["Zr", 0.3923, 0.2227, 0.3225], ["O", 0.4088, 0.7803, 0.806], ["O", 0.624, 0.0157, 0.317], ["O", 0.8118, 0.7603, 0.0877], ["O", 0.3881, 0.9863, 0.1947], ["O", 0.469, 0.3973, 0.3104], ["Zr", 0.3064, 0.5339, 0.0486], ["O", 0.1947, 0.0191, 0.0205], ["Zr", 0.6995, 0.2328, 0.698], ["Zr", 0.1968, 0.9997, 0.1955], ["O", 0.9671, 0.5781, 0.193], ["O", 0.8697, 0.306, 0.6603], ["O", 0.0587, 0.7608, 0.0283], ["Zr", 0.7886, 0.9644, 0.7329], ["O", 0.3267, 0.1861, 0.8699], ["O", 0.0201, 0.7473, 0.3682], ["Zr", 0.5275, 0.8112, 0.9328], ["O", 0.6258, 0.0541, 0.6878], ["O", 0.7215, 0.3226, 0.2975], ["O", 0.7808, 0.6497, 0.719], ["O", 0.1279, 0.5792, 0.4627], ["O", 0.5323, 0.6174, 0.5807], ["Zr", 0.3289, 0.4901, 0.3742], ["Zr", 0.3867, 0.6098, 0.7178], ["Zr", 0.7979, 0.7219, 0.887], ["O", 0.0651, 0.3441, 0.5451], ["O", 0.1266, 0.5172, 0.0142], ["O", 0.778, 0.1331, 0.8354], ["O", 0.2339, 0.1658, 0.2608], ["O", 0.8322, 0.5009, 0.4835], ["O", 0.146, 0.017, 0.7921], ["O", 0.8616, 0.8676, 0.5765], ["O", 0.1564, 0.2927, 0.0593], ["O", 0.939, 0.2214, 0.1597], ["O", 0.3839, 0.6981, 0.0811], ["Zr", 0.0527, 0.9284, 0.9346], ["Zr", 0.5674, 0.038, 0.4912], ["Ga", 0.779, 0.8197, 0.4371], ["Zr", 0.1036, 0.6368, 0.8865], ["O", 0.5586, 0.2676, 0.8121], ["O", 0.6747, 0.2992, 0.0313], ["O", 0.4215, 0.9033, 0.4218], ["O", 0.9117, 0.1815, 0.4045], ["O", 0.139, 0.8885, 0.5513], ["O", 0.516, 0.2028, 0.1821], ["Zr", 0.668, 0.6791, 0.169], ["Zr", 0.792, 0.3186, 0.4518], ["O", 0.6353, 0.8572, 0.5132], ["O", 0.7566, 0.0694, 0.1109], ["Zr", 0.0309, 0.3997, 0.1244], ["O", 0.9219, 0.5927, 0.9006], ["Zr", 0.472, 0.1058, 0.8237], ["Zr", 0.6663, 0.5313, 0.6582], ["O", 0.152, 0.7938, 0.8167], ["O", 0.9138, 0.3643, 0.981], ["O", 0.3173, 0.7449, 0.59], ["O", 0.4444, 0.1573, 0.4676]]}, "run_times": ["r²SCAN and HSE06 on the channel's crystal in our DFT code (8 atoms): 15 s on 16 vCPUs (AMD EPYC).", "melt, quench and vibrations of the glass with PET-MAD, 6 runs (103 atoms): 2,707 to 3,228 s each on 4 vCPUs (AMD EPYC).", "r²SCAN relaxation of the glass in our DFT code, 6 runs (103 atoms): 132 to 308 s each on 16 vCPUs (AMD EPYC).", "levels of the glass in our DFT code, once with HSE06 and twice with dielectric-dependent PBE0, 6 runs (103 atoms): 269 to 403 s each on 16 vCPUs (AMD EPYC, Intel Xeon).", "melt and quench of the insulator on the channel with PET-MAD, 10 runs (218 atoms): 753 to 1,411 s each on 16 vCPUs (AMD EPYC, Intel Xeon).", "r²SCAN relaxation of the stack in our DFT code, 10 runs (218 atoms): 116 to 218 s each on 16 vCPUs (AMD EPYC)."]}